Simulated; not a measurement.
{"formula": "Ru4RhGa5", "space_group": "P4/mmm", "property": "Bader charges", "method": {"name": "r²SCAN, with Bader's analysis of the density", "program": "our DFT code", "known_error": "In our tests on over 100 crystals, our DFT code's and VASP's mean charges of an element differed by 0.01 e in the median, and by about 0.3 e at most, in perchlorates, where our DFT code's match a calculation with all the electrons."}, "notes": ["Sites are numbered by element in the order of the structure's list, and are given only where an element's atoms differ by 0.05 e or more.", "A Bader charge is not an oxidation state: in a salt it's usually smaller, and in an alloy it also counts how the atoms share the space.", "Our own script averages the atoms' charges, and gives any maximum of the density on a bond between two like atoms of a non-metal or metalloid to those atoms.", "Electrons between the atoms, as in an electride, count as an atom's unless the density has a maximum there."], "caution": "The crystal's structure or ground state is in some doubt; see the notes after the results.", "structure": {"cell": {"a": 2.999, "c": 14.985}, "sites": [["Ru", "2g", 0, 0, 0.1997], ["Ru", "2g", 0, 0, 0.4001], ["Rh", "1a", 0, 0, 0], ["Ga", "1d", 0.5, 0.5, 0.5], ["Ga", "2h", 0.5, 0.5, 0.1024], ["Ga", "2h", 0.5, 0.5, 0.3003]], "relaxed_in": "r²SCAN", "starting_structure": "a calculated one from the Alexandria database"}, "values": {"mean_charges_e": {"Ru": -0.58, "Rh": -0.65, "Ga": 0.59}, "charges_of_unlike_sites_e": {"Ga1": 0.57, "Ga2": 0.62, "Ga3": 0.57}, "mean_basin_volumes_Å3": {"Ru": 16.1, "Rh": 16.4, "Ga": 10.8}}, "ground_state": {"method": "r²SCAN", "program": "our DFT code", "energy_above_hull_meV_per_atom": 8, "magnetic_order": "ferromagnetic", "kind_of_order_is_decided_in_this_method": false}, "notes_on_the_results": {"notes": ["The remaining notes are on the crystal's structure and ground state.", "The magnetic order is undecided, since the lowest states are too close to rank with confidence. DFT often gives a metal weak moments that the real one lacks, so this one's may not be real."]}, "run_times": {"this_property": ["Our DFT code, r²SCAN single point with Bader charges (10 atoms, 676 k-points, spin-polarised): 1.9 min on 4 vCPUs (AMD EPYC)."]}}